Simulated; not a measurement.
{"formula": "EuZnH4", "space_group": "Pnma", "property": "Mössbauer parameters", "of": {"nucleus": "151Eu"}, "method": {"name": "r²SCAN", "program": "dft", "known_error": "In our tests its isomer shifts missed 26 measured ones by 1.3 mm/s on average, of a range of 14."}, "notes": ["The parameters are for atoms at rest. Velocities are for the γ ray of 21.54 keV. The coupling is eQVzz, for the ground level's tabulated quadrupole moment Q of +903 mb (Stone, IAEA, INDC(NDS)-0833, 2021).", "The isomer shift is against EuF₃, from the density at the nucleus by a straight line that is fitted to the measured shifts of 26 sites. It spreads the shifts of Eu(II) about half as widely again as they are measured. For Eu(III) it has held only in oxides and a fluoride. Beside Cl and Br, r²SCAN left that ion partly divalent, and its shift 4 mm/s too low. We haven't compared this nucleus's calculated couplings with measured ones.", "Spin–orbit coupling is left out, which can move the gradients at and beside Eu. In our tests it moved some heavy elements' by next to nothing, and Bi's in Bi₂Se₃ by over half.", "The gradients are those of the magnetic state, whose order, uneven filling of the orbitals or slight distortion can give a site a gradient or an asymmetry that the structure's symmetry forbids.", "The remaining notes are on the crystal's structure and ground state.", "r²SCAN can make the volume of a compound of divalent Eu 5% too small.", "r²SCAN puts europium's filled 4f states too high, so the real gap may be much wider than r²SCAN's.", "r²SCAN can choose the wrong magnetic order, or give one to a crystal that really has none."], "structure": {"cell": {"a": 8.299, "b": 4.899, "c": 6.545}, "sites": [["Eu", "4c", 0.1862, 0.25, 0.1524], ["Zn", "4c", 0.0509, 0.25, 0.6816], ["H", "4c", 0.1962, 0.25, 0.5174], ["H", "4c", 0.3604, 0.25, 0.8645], ["H", "8d", 0.0838, 0.5144, 0.8317]], "relaxed_in": "r²SCAN", "starting_structure": "a guess, made by putting other elements into another crystal's structure, and relaxing or resizing it with learned potentials"}, "values": {"sites": {"Eu": {"isomer_shift_mm_per_s": -12.6, "quadrupole_coupling_mm_per_s": 7.4, "Vzz_1e21_V_per_m2": 5.89, "asymmetry": 0.41, "Vzz_axis": "along b"}}}, "ground_state": {"method": "r²SCAN", "program": "dft", "energy_above_hull_meV_per_atom": 0, "magnetic_order": "ferromagnetic"}, "notes_on_the_results": {"notes": ["No hyperfine field is given, since in our tests at Eu and Gd its contact part was 3 to 8 times the whole measured field."]}, "run_times": {"this_property": ["r²SCAN single point with electric field gradients (24 atoms, 144 k-points, spin-polarised): 25 s on 16 vCPUs (AMD EPYC)."]}}